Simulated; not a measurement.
{"material": "amorphous SiO₂/largely crystalline HfO₂ with an oxide layer of 75% Ti and 25% Nb", "family": "dipole layers between amorphous silica and largely crystalline hafnia", "design": {"dopant": "Ti", "codopant": "Nb", "share": 25}, "added_cations_1e14_per_cm2": {"Nb": 1.81, "Ti": 5.44}, "method": "Learned potentials made this structure. NEP89 quenched the two films, and PET-MAD relaxed them, and then, with every mass set to 25 u, melted the middle of the stack at 5000 K, held it at 3200 K for 4.5 ps, cooled it to 1400 K in 9 ps and then to 100 K, and relaxed it. r²SCAN at 500 eV (PAW, Γ point, dipole correction) then relaxed it for up to 12 steps, towards 0.12 eV/Å. Atoms tagged 0 stayed where the potentials put them, and those tagged 2 moved as one body. The undoped stacks' and crystalline oxides' values were calculated beforehand in the DFT code, with the same PAW files. A threshold shift is the vacuum step of a blank, which is the same stack with a layer of HfO₂, less this stack's.", "check_against_measurements": "This method missed its check: for six elements, differences between mean shifts were 0.32 V off, where 0.25 was allowed and predicting no change gives 0.44. That supports a large change's direction, and not its size. The other quantities are unchecked. No measured shift was compared for Nb. Measured with Ti alone, in other stacks: about +0.25 V for 1 nm of its oxide (Maeng et al., Applied Physics Letters 96, 082905, 2010).", "limits": "There is no silicon channel, gate metal or fixed charge, and the layer was put at the interface by hand. The potentials have no explicit long-range electrostatics. PET-MAD's energies favour large dipoles more than r²SCAN's do, so it probably exaggerates differences between layers. The slab's free faces can set its gap. The melt's height is fixed by an assumed volume for each oxide, which the added thickness mostly repeats.", "note": "This is one small glass. Its step scatters from glass to glass by 0.6 to 1.2 V, depending on the layer, so only the mean of many is a prediction. A state's shares are as the DFT code divides it among the atoms, and another division would give other shares.", "zero_of_the_shifts": "The blank only adds HfO₂ to HfO₂, which should shift nothing, yet its vacuum step lies 0.26 ± 0.05 V from that of the stack with no layer, for an unknown cause. So the zero of these shifts is unsure by about that much, and those from the blank were mostly more negative than the measured ones. This layer's mean shift is negative from the blank and positive from the stack with no layer, so the calculation doesn't show which way it moves a threshold.", "threshold_shift_of_all_cells_V": {"mean": -0.107, "standard_error": 0.066, "cells": 125, "mean_from_the_stack_with_no_layer": 0.155}, "r2SCAN": {"vacuum_step_hafnia_less_silica_eV": -1.29, "slab_gap_eV": 3.081, "highest_filled_state_shares": {"O": 0.94, "Si": 0.0, "Hf": 0.06, "Nb": 0.0, "Ti": 0.0}, "lowest_empty_state_shares": {"O": 0.27, "Si": 0.01, "Hf": 0.01, "Nb": 0.47, "Ti": 0.23}, "threshold_shift_V": 0.263, "largest_force_left_eV_per_angstrom": 0.053, "dopants": {"Nb": {"effective_coordination_number": 4.8, "oxygen_bond_angstrom": 1.931, "share_of_its_oxygens_on_Si": 0.7, "share_of_its_oxygens_on_Hf": 0.2}, "Ti": {"effective_coordination_number": 4.46, "oxygen_bond_angstrom": 1.879, "share_of_its_oxygens_on_Si": 0.29, "share_of_its_oxygens_on_Hf": 0.67}}, "Si_O_Si_bridges": 39, "oxygens_on_one_Si": 18, "O_O_bonds": 0}, "structure_from_the_learned_potentials": {"cell_angstrom": [10.5, 10.5, 29.0], "elements": "O Si O Si O O O O O O Si O Si O O O O Si O Si O O O Si O O Si O O O O Si Si Si O O Si O Si O O O O O O O Si Si Si O Si O Si Si O Si O O O O Si O Si Si O O O O O O Si O O Hf O O O O O O O Hf O O Hf O O Hf Hf Hf Hf O O O O O Hf O O O O O Hf O Hf Hf Hf O Hf O Hf Hf O O O Hf O Hf Hf O O O O Hf O O O O O O Hf O O Hf O O Hf O O Hf Hf O O O O O O O O Nb O O O O O Ti O O O O Ti Ti O O Nb O Ti Ti Ti", "tags": "1000110001011011010110111001100111110001110011100010011110000100000001001121121222111222111222112121122121211221121121122122122221122211211222111111111111111111111111111", "positions_angstrom": [[1.192, 2.652, 10.545], [8.499, 0.38, 6.406], [6.005, 5.307, 7.998], [9.253, 5.872, 6.941], [1.162, 9.759, 12.74], [7.127, 3.727, 9.671], [2.183, 1.842, 8.187], [8.112, 10.235, 7.849], [0.698, 2.908, 6.266], [9.903, 8.33, 10.296], [9.8, 2.844, 7.113], [2.954, 2.264, 15.364], [0.971, 1.644, 9.297], [5.594, 0.103, 7.379], [6.015, 8.896, 9.111], [4.552, 10.207, 16.52], [1.512, 9.627, 7.855], [7.025, 10.441, 11.618], [10.091, 1.973, 8.45], [9.505, 6.83, 9.755], [4.587, 4.143, 9.963], [7.318, 10.379, 5.394], [6.746, 0.591, 10.079], [5.843, 8.152, 10.539], [8.349, 0.663, 12.214], [7.854, 5.862, 6.108], [1.434, 7.113, 6.092], [9.861, 0.426, 14.459], [2.544, 8.533, 9.855], [1.994, 0.681, 5.826], [9.397, 4.352, 7.479], [5.985, 9.531, 16.839], [9.043, 1.449, 13.491], [4.338, 5.525, 10.804], [1.244, 5.597, 16.987], [8.288, 6.088, 10.521], [5.011, 2.874, 6.191], [5.503, 6.865, 5.891], [4.252, 7.87, 5.898], [1.689, 10.142, 15.633], [2.817, 5.844, 10.437], [9.38, 3.7, 10.811], [9.069, 6.907, 8.204], [4.816, 9.271, 5.183], [0.324, 5.922, 9.942], [1.299, 7.32, 11.94], [8.004, 4.497, 10.781], [2.5, 8.381, 8.247], [2.096, 2.129, 6.582], [8.59, 2.023, 6.383], [1.39, 5.909, 11.171], [5.71, 4.23, 5.61], [5.738, 3.947, 8.874], [0.202, 3.33, 11.639], [8.114, 2.593, 19.826], [3.981, 3.518, 15.294], [1.003, 7.657, 15.476], [1.685, 7.072, 7.711], [0.053, 6.23, 5.973], [9.991, 10.393, 6.1], [1.025, 9.971, 6.325], [4.703, 8.384, 11.767], [6.66, 10.376, 8.561], [6.28, 5.552, 6.397], [3.852, 8.416, 7.365], [5.303, 1.534, 5.309], [3.381, 3.003, 6.157], [5.571, 2.79, 7.735], [1.128, 8.597, 5.497], [0.872, 0.216, 10.083], [5.718, 0.02, 5.756], [2.946, 6.941, 5.406], [1.298, 0.198, 20.197], [6.051, 5.085, 13.51], [6.468, 9.269, 21.998], [7.012, 4.754, 15.277], [9.01, 6.327, 15.386], [6.466, 4.022, 21.999], [1.011, 4.654, 12.139], [8.218, 3.696, 23.81], [8.218, 8.947, 23.811], [4.716, 5.136, 22.292], [9.557, 5.691, 18.088], [10.259, 8.099, 18.157], [8.437, 9.332, 18.3], [9.967, 9.27, 21.994], [1.224, 1.254, 23.757], [8.216, 10.385, 22.284], [9.983, 1.606, 19.698], [3.02, 1.72, 19.726], [8.248, 4.167, 18.531], [9.97, 1.295, 21.803], [4.718, 1.254, 23.757], [2.964, 4.023, 22.0], [8.3, 5.392, 20.234], [8.166, 0.061, 20.089], [4.718, 10.384, 22.285], [4.757, 7.988, 19.926], [1.215, 3.694, 23.817], [3.927, 8.054, 14.644], [2.807, 3.46, 18.352], [6.467, 6.546, 21.808], [2.966, 7.8, 23.389], [8.213, 7.904, 19.725], [2.966, 2.547, 23.384], [4.74, 4.337, 18.351], [9.967, 2.549, 23.385], [1.328, 7.991, 20.048], [1.283, 9.451, 18.588], [1.212, 8.947, 23.811], [1.217, 5.134, 22.292], [9.992, 6.793, 19.764], [4.689, 0.299, 20.144], [2.969, 1.3, 21.797], [6.835, 0.172, 17.749], [3.136, 6.998, 19.63], [4.713, 3.694, 23.813], [6.385, 6.905, 19.657], [2.764, 6.781, 16.171], [9.97, 4.019, 21.998], [8.21, 1.257, 23.755], [6.526, 5.348, 18.305], [1.223, 6.506, 23.761], [1.216, 10.386, 22.284], [8.829, 8.683, 16.361], [2.972, 6.55, 21.805], [2.965, 9.274, 22.002], [9.966, 6.546, 21.807], [8.219, 6.506, 23.763], [10.101, 3.153, 18.221], [6.432, 1.221, 19.651], [6.465, 1.296, 21.799], [4.718, 8.943, 23.811], [6.468, 7.798, 23.389], [2.511, 0.684, 18.041], [10.041, 0.153, 18.266], [9.967, 7.802, 23.387], [4.653, 5.413, 20.165], [2.643, 8.181, 17.795], [6.465, 2.548, 23.382], [8.219, 5.136, 22.29], [4.717, 6.503, 23.767], [6.529, 7.157, 13.725], [4.978, 2.673, 19.489], [10.209, 2.426, 12.884], [5.175, 3.301, 14.18], [7.92, 2.172, 14.405], [9.351, 8.463, 13.751], [4.468, 5.398, 12.391], [5.292, 8.628, 13.567], [6.434, 8.274, 17.811], [1.164, 5.395, 19.956], [1.2, 2.711, 20.004], [3.72, 6.011, 17.863], [5.486, 6.589, 10.28], [2.979, 0.632, 16.25], [7.408, 2.875, 17.265], [4.97, 3.274, 16.602], [5.904, 10.419, 12.843], [7.279, 4.429, 12.216], [1.126, 4.166, 18.545], [0.37, 9.446, 14.349], [7.15, 8.798, 11.346], [6.501, 9.143, 15.305], [1.034, 9.025, 10.991], [3.472, 5.053, 15.261], [6.788, 3.058, 15.581], [8.138, 7.887, 14.883], [10.232, 6.803, 16.581]]}, "structure_after_r2SCAN": {"cell_angstrom": [10.5, 10.5, 29.0], "elements": "O Si O Si O O O O O O Si O Si O O O O Si O Si O O O Si O O Si O O O O Si Si Si O O Si O Si O O O O O O O Si Si Si O Si O Si Si O Si O O O O Si O Si Si O O O O O O Si O O Hf O O O O O O O Hf O O Hf O O Hf Hf Hf Hf O O O O O Hf O O O O O Hf O Hf Hf Hf O Hf O Hf Hf O O O Hf O Hf Hf O O O O Hf O O O O O O Hf O O Hf O O Hf O O Hf Hf O O O O O O O O Nb O O O O O Ti O O O O Ti Ti O O Nb O Ti Ti Ti", "tags": "1000110001011011010110111001100111110001110011100010011110000100000001001121121222111222111222112121122121211221121121122122122221122211211222111111111111111111111111111", "positions_angstrom": [[1.186, 2.736, 10.49], [8.499, 0.38, 6.406], [6.005, 5.307, 7.998], [9.253, 5.872, 6.941], [1.418, 9.892, 12.676], [7.113, 3.787, 9.715], [2.183, 1.842, 8.187], [8.112, 10.235, 7.849], [0.698, 2.908, 6.266], [9.938, 8.382, 10.249], [9.8, 2.844, 7.113], [2.96, 2.45, 14.861], [0.974, 1.676, 9.289], [5.594, 0.103, 7.379], [6.111, 8.889, 9.098], [4.898, 10.509, 15.869], [1.512, 9.627, 7.855], [7.007, 10.626, 11.55], [10.091, 1.973, 8.45], [9.53, 6.884, 9.745], [4.559, 4.159, 9.921], [7.318, 10.379, 5.394], [6.731, 0.678, 10.009], [5.876, 8.181, 10.518], [8.329, 0.809, 12.182], [7.854, 5.862, 6.108], [1.434, 7.113, 6.092], [9.93, 0.487, 14.367], [2.561, 8.576, 9.845], [1.994, 0.681, 5.826], [9.397, 4.352, 7.479], [6.349, 9.91, 16.293], [9.122, 1.531, 13.441], [4.35, 5.558, 10.735], [1.522, 5.83, 16.546], [8.3, 6.18, 10.535], [5.011, 2.874, 6.191], [5.503, 6.865, 5.891], [4.252, 7.87, 5.898], [1.812, 10.306, 15.585], [2.845, 5.919, 10.342], [9.374, 3.803, 10.846], [9.069, 6.907, 8.204], [4.816, 9.271, 5.183], [0.338, 5.961, 9.922], [1.356, 7.372, 11.893], [7.991, 4.592, 10.809], [2.5, 8.381, 8.247], [2.096, 2.129, 6.582], [8.59, 2.023, 6.383], [1.436, 5.967, 11.116], [5.71, 4.23, 5.61], [5.738, 3.947, 8.874], [0.234, 3.422, 11.603], [8.556, 3.028, 19.477], [4.118, 3.564, 14.983], [1.239, 7.845, 15.005], [1.685, 7.072, 7.711], [0.053, 6.23, 5.973], [9.991, 10.393, 6.1], [1.025, 9.971, 6.325], [4.692, 8.479, 11.64], [6.66, 10.376, 8.561], [6.28, 5.552, 6.397], [3.852, 8.416, 7.365], [5.303, 1.534, 5.309], [3.381, 3.003, 6.157], [5.571, 2.79, 7.735], [1.128, 8.597, 5.497], [0.883, 0.263, 10.081], [5.718, 0.02, 5.756], [2.946, 6.941, 5.406], [1.633, 0.582, 19.644], [6.009, 5.245, 13.506], [6.842, 9.692, 21.464], [7.048, 4.771, 15.261], [9.225, 6.444, 14.828], [6.84, 4.445, 21.466], [1.082, 4.721, 12.1], [8.592, 4.119, 23.277], [8.592, 9.37, 23.277], [5.09, 5.559, 21.759], [9.809, 6.116, 17.582], [10.596, 8.507, 17.62], [8.792, 9.725, 17.77], [10.341, 9.693, 21.461], [1.598, 1.676, 23.224], [8.59, 10.808, 21.751], [10.348, 1.982, 19.168], [3.417, 2.136, 19.236], [8.568, 4.567, 18.153], [10.344, 1.718, 21.27], [5.092, 1.676, 23.224], [3.338, 4.446, 21.466], [8.705, 5.796, 19.728], [8.478, 0.483, 19.484], [5.092, 10.806, 21.752], [5.061, 8.417, 19.393], [1.589, 4.116, 23.284], [4.087, 8.245, 14.42], [3.177, 3.873, 17.929], [6.841, 6.969, 21.274], [3.34, 8.222, 22.856], [8.58, 8.325, 19.211], [3.34, 2.97, 22.851], [5.214, 4.639, 17.891], [10.341, 2.972, 22.852], [1.675, 8.385, 19.511], [1.634, 9.84, 18.001], [1.587, 9.37, 23.278], [1.591, 5.557, 21.759], [10.379, 7.232, 19.24], [5.102, 0.746, 19.556], [3.344, 1.723, 21.264], [7.247, 0.601, 17.024], [3.49, 7.352, 19.113], [5.087, 4.117, 23.28], [6.709, 7.374, 19.155], [3.032, 6.985, 15.808], [10.344, 4.442, 21.465], [8.584, 1.68, 23.221], [6.903, 5.82, 17.852], [1.597, 6.929, 23.228], [1.59, 10.809, 21.751], [9.194, 8.733, 15.797], [3.346, 6.972, 21.272], [3.34, 9.697, 21.469], [10.341, 6.968, 21.274], [8.593, 6.928, 23.23], [10.37, 3.545, 17.707], [6.811, 1.77, 19.082], [6.839, 1.719, 21.265], [5.092, 9.366, 23.277], [6.842, 8.22, 22.856], [2.972, 1.034, 17.556], [10.382, 0.542, 17.713], [10.341, 8.225, 22.853], [5.036, 5.84, 19.644], [2.957, 8.434, 17.29], [6.839, 2.971, 22.849], [8.593, 5.558, 21.757], [5.091, 6.926, 23.234], [6.594, 7.251, 13.529], [5.244, 3.18, 19.277], [10.279, 2.505, 12.846], [5.403, 3.261, 13.987], [8.06, 2.262, 14.422], [9.59, 8.632, 13.218], [4.462, 5.405, 12.312], [5.432, 8.851, 13.357], [6.782, 8.724, 17.345], [1.512, 5.794, 19.436], [1.532, 3.091, 19.487], [4.134, 6.309, 17.376], [5.53, 6.617, 10.262], [3.225, 0.851, 15.784], [7.126, 3.228, 17.418], [4.959, 3.147, 16.342], [5.79, 10.682, 12.653], [7.266, 4.57, 12.24], [1.484, 4.503, 18.081], [0.509, 9.538, 14.203], [7.103, 8.939, 11.424], [6.88, 9.375, 14.808], [1.072, 9.077, 10.984], [3.936, 5.179, 14.929], [6.809, 3.067, 15.482], [8.373, 7.993, 14.305], [10.385, 7.064, 16.062]]}, "run_times": ["melt and quench of 2 cells with the learned potential PET-MAD, 64 runs (169 atoms): 2,472 to 5,498 s each on 4 vCPUs (AMD EPYC, Intel Xeon).", "r²SCAN relaxation, 127 runs (169 atoms): 113 to 826 s each on 16 vCPUs (AMD EPYC, Intel Xeon).", "HSE06 single point, 4 runs (169 atoms): 507 to 950 s each on 16 vCPUs (AMD EPYC, Intel Xeon)."]}